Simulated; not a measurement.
{"formula": "CaAl2O4", "space_group": "P2_1/m", "property": "point defect", "of": {"defect": "Co on Al's site", "site": ["Al", "2e", 0.8442, 0.25, 0.8877]}, "method": {"name": "r²SCAN supercell at one k-point, searched from several starting structures in PBEsol, corrected for its size, and set against HSE06's band edges", "program": "VASP 6.6.1, with our DFT code for the band edges and the permittivity, and pydefect 0.10.1 for the correction", "known_error": "Twenty-nine levels of Ti to Cu, nearly all in tetrahedral semiconductors, were 0.2 eV from measured ones on average, but both in gaps of over 3.5 eV were 0.8 too high; formation energies were 0.5 eV off for Schottky and Frenkel pairs, nearly all in halides, and a like calculation of neutral oxygen vacancies was 0.8 eV off."}, "notes": ["An electron that might trap itself beside it wasn't sought. Only the nearest neighbours are listed, so longer bonds may be left out.", "The remaining notes are on the crystal's structure and ground state.", "The gap in r²SCAN is typically 20 to 30% too narrow, by our tests."], "caution": "Some of these results are doubtful; see the notes after them.", "structure": {"cell": {"a": 5.559, "b": 3.762, "c": 7.052, "beta": 101.4}, "sites": [["Ca", "2e", 0.2312, 0.25, 0.4282], ["Al", "2e", 0.3464, 0.25, 0.8712], ["Al", "2e", 0.8442, 0.25, 0.8877], ["O", "2e", 0.0424, 0.25, 0.6969], ["O", "2e", 0.1433, 0.25, 0.0746], ["O", "2e", 0.5568, 0.25, 0.6934], ["O", "2e", 0.6421, 0.25, 0.0715]], "relaxed_in": "r²SCAN", "starting_structure": "a calculated one from the Materials Project"}, "values": {"stable_charges": null, "transition_levels": null, "formation_energy_with_fermi_level_at_valence_band_top_eV": null, "formation_energy_with_fermi_level_in_mid_gap_eV": null}, "ground_state": {"method": "r²SCAN", "program": "our DFT code", "energy_above_hull_meV_per_atom": 0, "magnetic_order": "none"}, "notes_on_the_results": {"notes": ["Charges from +2 to −2 were calculated, in a supercell of 112 atoms whose images lie 11.0 Å apart. There, at one mean-value k-point, away from Γ, VASP relaxed 22 defect structures with PBEsol, and then, with r²SCAN, the best at each charge that the defect held. A relaxation stops, often at its first step in the second functional, once it is predicted to gain under 4 meV more in the first or 8 meV in the second, and that gain is counted. One that runs out of steps may have up to 50 meV left. The size correction (after Kumagai and Oba) uses a static permittivity of 8.9 to 10.4 by axis. Of two sites it is on the one that is lowest at a charge of 0, by 0.28 eV in PBEsol. Its other charges were started only there, and on another site its levels may differ.", "The band edges are HSE06's, by our DFT code, 6.9 eV apart. Aligned by the mean electrostatic potential, HSE06's valence-band top lies 0.81 eV below r²SCAN's, and its conduction-band bottom 0.36 eV above r²SCAN's, whose gap is 5.71 eV with the supercell's settings. Unless it is said below, a deep level stays put while those edges move, so its depth changes by that edge's shift.", "The defect's levels aren't settled, since at a charge of +2 a run didn't finish or didn't settle.", "The study goes on without counting those runs of the defect, so none of the numbers below is settled. As the Fermi level rises through the gap, the defect's charge goes from +2 to +1, then 0, then −1, then −2. (+2/+1) lies 0.28 eV above the valence-band top and 6.60 eV below the conduction-band bottom. (+1/0) lies 1.31 eV above the valence-band top and 5.57 eV below the conduction-band bottom. (0/−1) lies 3.95 eV above the valence-band top and 2.93 eV below the conduction-band bottom. (−1/−2) lies 5.57 eV above the valence-band top and 1.31 eV below the conduction-band bottom.", "At a charge of 0, it has 6 O at 1.89 to 1.95 Å, where Al had 6 O at 1.88 to 1.91 Å. At a charge of −1, with three unpaired electrons and 88% of the atoms' spin on one Co, it has 6 O at 2.00 to 2.06 Å, where Al had 6 O at 1.88 to 1.91 Å. At a charge of +1, with one unpaired electron and 75% of the atoms' spin on one Co, it has 6 O at 1.85 to 1.92 Å, where Al had 6 O at 1.88 to 1.91 Å. At a charge of +2, with two unpaired electrons and 54% of the atoms' spin on one Co, it has 6 O at 1.85 to 1.90 Å, where Al had 6 O at 1.88 to 1.91 Å. At a charge of −2, with two unpaired electrons and 89% of the atoms' spin on one Co, it has 6 O at 2.05 to 2.12 Å, where Al had 6 O at 1.88 to 1.91 Å.", "Formation energy, not settled: 0.00 eV with the Fermi level in mid-gap (−1.59 eV at the valence-band top and −4.24 eV at the conduction-band bottom), under the conditions of growth that favour the defect most, with chemical potentials, counted from the elements at 0 K, of −1.14 eV for Co and −6.09 eV for Al, in equilibrium with solid Ca₅Al₆O₁₄ from the Materials Project, solid Co₃O₄ from the Materials Project and solid Ca₂Co₅O₁₀ (structure by analogy). Where the energy is below zero, the defect would form until it had moved the Fermi level.", "At a charge of −2 the defect can capture a hole from the valence-band top, which frees 5.57 eV. Its luminescence isn't settled, since its levels aren't, so these numbers are only for information. The atoms then move, by 1.3 amu^½ Å in mass-weighted distance, and give 1.06 eV to phonons, so the emission peaks at 4.51 eV. Of that relaxation, 0.43 eV is the correction for the cell's size, mostly for the ions' polarisation beyond it. The motion and its forces are only those within the cell. By the forces that set off that motion, the phonons' mean energy is 80 meV, and so the Huang–Rhys factor is 13. That makes the band 0.69 eV wide at half its height in the cold, and 0.72 eV at 300 K. The two states' parabolas cross 4.8 eV up, which is the classical barrier to capture without light. Any error in HSE06's gap passes into these energies.", "At a charge of +2 at least one starting structure didn't settle, or rearranged the whole cell, and is left out. Where Co has a partly filled d or f shell, its levels are less sure, since r²SCAN misplaces such a shell. That near the valence-band top, and at so high a charge, (+2/+1) may not lie in the gap at all, given the error of the correction for the cell's size."]}, "run_times": {"this_property": ["Our DFT code, r²SCAN single point (14 atoms, 60 k-points): 4 s on 4 vCPUs (AMD EPYC).", "Our DFT code, HSE06 single point with band energies (14 atoms, 36 k-points, bands at 4 k-points): 27 s on 16 vCPUs (AMD EPYC).", "Our DFT code, r²SCAN single point with band energies (14 atoms, 128 k-points, bands at 4 k-points): 10 s on 4 vCPUs (AMD EPYC).", "Our DFT code, r²SCAN DFPT Γ-point phonons, permittivity and Born charges with their ground state (14 atoms, 60 k-points, further k-points of its own for the field's response): 17 s on 16 vCPUs (AMD EPYC).", "pydefect, finite-size charge corrections, 26 runs: 2 to 3 s each on 4 vCPUs (AMD EPYC), summing to 59 s.", "Its runs, timed or not, include those on the perfect crystal, and any on an element, but not those behind its hull of competing phases."]}}